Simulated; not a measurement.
{"formula": "NiSeO4·H2O", "space_group": "C2/c", "property": "lattice thermal conductivity", "of": {"temperature_K": 600}, "method": {"name": "the phonons' Boltzmann equation with three-phonon, four-phonon and isotope scattering but none by spins, and wave-like tunnelling between branches, on forces from r²SCAN+U", "program": "The DFT code, phono3py 4.13 and FourPhonon 1.3, with our own scripts for the force constants", "known_error": "In our tests near 300 K, some in PBEsol, crystals that were too anharmonic for this method or had imaginary modes came out at 0.3 to 4 times the measured value."}, "notes": ["The crystal is taken as perfectly ordered, and any mixing of its elements on one kind of site, as in a solid solution, would usually lower the conductivity, and greatly if their masses differ widely.", "The forces are those of the antiferromagnetic state that was calculated, at 0 K. Heat that the spins carry is left out, and so is their scattering of phonons. That scattering would lower the lattice's part, above all where the spins are disordered. In our test at 300 K, MnF₂, MnO and MnTe, and NiO and Fe₂O₃ with a U, came out at 0.7 to 1.4 times their measured conductivities, but Cr₂O₃ at 3.4 times.", "An element's sites are numbered in the order in which the structure lists them.", "Wavevectors q are in the reciprocal axes of the conventional cell.", "The remaining notes are on the crystal's structure and ground state.", "In our tests on oxides of divalent Mn or Ni, the gap in r²SCAN with a U was mostly too narrow, by up to 1.8 eV.", "r²SCAN+U can choose the wrong magnetic order, or give one to a crystal that really has none."], "caution": "Some of these results are doubtful; see the notes after them.", "values": {"conductivity_W_per_m_K": null}, "structure": {"cell": {"a": 6.925, "b": 8.039, "c": 7.558, "beta": 117.49}, "sites": [["Ni", "4a", 0, 0, 0], ["H", "8f", 0.1295, 0.1973, 0.2995], ["Se", "4e", 0, 0.6656, 0.25], ["O", "4e", 0, 0.1237, 0.25], ["O", "8f", 0.1229, 0.2165, 0.6523], ["O", "8f", 0.1851, 0.4489, 0.9256]], "relaxed_in": "r²SCAN+U (U = 2.4 eV on Ni)", "starting_structure": "a calculated one from the Materials Project"}, "ground_state": {"method": "r²SCAN+U", "program": "dft", "energy_above_hull_meV_per_atom": 0, "magnetic_order": "antiferromagnetic"}, "notes_on_the_results": {"notes": ["The conductivity isn't settled, since the calculation gives its phonons a mean width of 8.2% of their frequencies, which is too wide for the method, whose limit is 8%. That width may be the method's error, since the crystal has stiff bonds, with phonons up to 3295 cm⁻¹, and where such bonds swing, as in a molecular ion, this method can overstate four-phonon scattering. Without four-phonon scattering, whose calculated rates are unsure once they are so high, the mean width would be 3.2%. The fitted force constants give no imaginary phonon.", "The solution itself came to 2.35 W/(m K), as a mean over directions. That and the figures below may be far off, and count as no values. In our tests, crystals that were too anharmonic mostly came out at 0.4 to 0.9 times their measured conductivities, but CuI at 4 times. The force constants were fitted to the forces in 40 randomly displaced supercells, with Born charges found by perturbation theory with PBEsol+U, on the crystal as relaxed in that, with a U of 6.2 eV on Ni.", "By direction, the solution came to 2.85 W/(m K) along a, 2.37 along b and 1.57 along c, and its principal values are 1.56, 2.37 and 3.11. The lowest lies 3° from c.", "The heat capacity is 3.20 MJ/(m³ K). In displacements as large as classical thermal motion's, the cubic forces are 24% of the harmonic ones. The strongest bonds set that figure, which says little of a loosely held atom. Over all the modes, most of which carry little heat, the phonons' widths are on average 8.2% of their frequencies, and would be 3.2% without four-phonon scattering. Four-phonon collisions make 33% of the scattering of those that carry the heat.", "Half of the heat is carried by phonons below 58 cm⁻¹, and nine tenths below 176, in a spectrum that reaches 3295 and whose widest gap runs from 1628 to 3208. Half is carried by free paths of over 10 nm, in modes that hold 0.83% of the heat capacity. Half is carried by phonons that are faster than 2.7 km/s, and half by those that live longer than 3.6 ps. These medians follow whichever modes still carry the heat, so more scattering can raise them.", "By frequency, in steps of 50 cm⁻¹ from zero, the shares of the heat are 40, 37, 10, 4, 3 and 2%, with 5% above 300. By branch, counted from the lowest at each wavevector, the first 6 carry 27, 28, 22, 3, 3 and 2%, and the other 48 together 15%.", "These are the 8 modes with the largest shares of the heat on this mesh of 350 wavevectors, each with its number of equivalent wavevectors, its frequency, speed and lifetime, and their joint share: branch 3 at q = (0, 1/5, 0), ×2, 41 cm⁻¹, 4.8 km/s, 12 ps, 4.0%; branch 3 at q = (0, 0, 1/5), ×2, 47 cm⁻¹, 4.7 km/s, 9.2 ps, 3.0%; branch 3 at q = (1/7, 0, −1/7), ×2, 37 cm⁻¹, 5.1 km/s, 9.2 ps, 2.9%; branch 3 at q = (1/7, 0, 2/35), ×2, 58 cm⁻¹, 6.0 km/s, 5.3 ps, 2.8%; branch 2 at q = (1/7, 0, −1/7), ×2, 25 cm⁻¹, 3.1 km/s, 21 ps, 2.4%; branch 1 at q = (1/7, 1/5, −1/7), ×4, 29 cm⁻¹, 2.6 km/s, 15 ps, 2.4%; branch 2 at q = (0, 1/5, 0), ×2, 25 cm⁻¹, 3.0 km/s, 16 ps, 1.9%; branch 2 at q = (0, 0, 1/5), ×2, 30 cm⁻¹, 2.9 km/s, 15 ps, 1.9%. The modes nearest Γ also stand for the longer waves that the mesh misses, so their shares, and those of the lowest frequencies, depend on the mesh. The four-phonon rates are sampled at random, so the lifetime and share of a mode that is scattered mostly that way can be far off.", "It would be 45% higher without four-phonon scattering, the same with one isotope of each element, and the same by relaxation times, which treat every collision as resisting the flow. Tunnelling between modes gives 29% of it, or 0.69 W/(m K), which is left out of the shares of the heat above. Our own correction for the longest sound waves, which phono3py's mesh samples poorly, gives 11% of the conductivity. In grains of 100 nm, whose walls scatter every phonon, it is 2.08 W/(m K), or 89% as much. That includes 0.69 W/(m K) of tunnelling, which was calculated again with the walls' scattering added to the modes' widths. Of the heat in those grains, tunnelling aside, half is carried below 63 cm⁻¹ and nine tenths below 207, and the lowest three branches carry 73%. With tunnelling, the conductivity within such a grain is 2.56 W/(m K) along a, 2.09 along b and 1.36 along c. Tunnelling isn't calculated again for the mean values without four-phonon scattering and with one isotope of each element, but is held at 0.69 W/(m K).", "By the fitted force constants, the lowest optical mode at Γ is 61 cm⁻¹, with 77% of its kinetic energy on O (57% on O3 and 16% on O2) and 23% on Se; and the lowest mode of the waves that double the cell, at q = (0, 0, 1/2), is 54 cm⁻¹, with 42% of its kinetic energy on O (25% on O3 and 15% on O2), 40% on Se and 17% on Ni. A mode can be low because its atoms are heavy, so these shares needn't show which atom is held most loosely.", "At 600 K its phonons are strongly damped. Heat then also shifts their frequencies, which is left out, and can change the value by a third or more. The widths and the four-phonon share may be too high, and the conductivity too low, since the crystal has stiff bonds, with phonons up to 3295 cm⁻¹, and where such bonds swing, as in a molecular ion, this method can overstate four-phonon scattering. Hydrogen's zero-point motion is large, and its effect on the force constants is left out. In our test, r²SCAN gave LiH 1.5 times its measured conductivity, and NaH 3 times a pressed pellet's.", "A separate calculation of its harmonic spectrum, by frozen waves, found no imaginary mode at its own wavevectors.", "The remaining notes are on the crystal's structure and ground state.", "Learned potentials relaxed some other structures of this formula and put them higher, and DFT didn't calculate them, so one may still be lower."]}, "run_times": {"this_property": ["Drawing of randomly displaced supercells: 4 s on 4 vCPUs (Intel Xeon).", "r²SCAN+U single point, 44 runs (spin-polarised): from 17 s (108 atoms, 2 k-points) to 1.9 min (180 atoms, 2×2×2 k-mesh) on 16 vCPUs (AMD EPYC), summing to 36 min.", "PBEsol+U single point (36 atoms, 24 k-points, spin-polarised): 17 s on 4 vCPUs (AMD EPYC).", "PBEsol+U single point (36 atoms, 120 k-points, spin-polarised): 18 s on 16 vCPUs (AMD EPYC).", "PBEsol+U relaxation (36 atoms, 24 k-points, spin-polarised, 7 steps): 16 s on 16 vCPUs (AMD EPYC).", "PBEsol+U single point with band energies, 3 runs (36 atoms, 120 k-points, spin-polarised): from 22 s (bands at 11 k-points) to 39 s (bands at 75 k-points) on 16 vCPUs (AMD EPYC), summing to 84 s.", "PBEsol+U DFPT permittivity and Born charges with their ground state (36 atoms, 24 k-points, further k-points of its own for the field's response, spin-polarised): 52 s on 16 vCPUs (AMD EPYC).", "phono3py and FourPhonon, phonon Boltzmann transport with three-phonon scattering and randomly sampled four-phonon processes, after a fit of force constants to given forces (18 atoms, 350 three-phonon q-points): 4.7 min on 16 vCPUs (Intel Xeon).", "Together these used 12 vCPU-hours."]}}